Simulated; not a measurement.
{"formula": "Cs3ZrOF5", "space_group": "I4mm", "property": "refractive index and optical absorption", "method": {"name": "r²SCAN by independent particles, moved to HSE06's gap, without excitons, local fields, phonons or spin–orbit coupling", "program": "dft", "known_error": "In our tests on 54 crystals with direct gaps over 1.2 eV, it missed the refractive index measured below the gap by 3% on average, while Abbe numbers were about a quarter too high, and absorption near the edge was often only half the measured."}, "notes": ["The onsets share the error of HSE06's gap. In our tests on 19 crystals other than halides to which it gave over 6 eV, HSE06 missed the measured gap, mostly an edge of absorption, by 0.65 eV on average, and was usually too narrow.", "The remaining notes are on the crystal's structure and ground state.", "The gap of a halide in r²SCAN is typically 25 to 35% too narrow, by our tests."], "structure": {"cell": {"a": 6.87, "c": 9.818}, "sites": [["Cs", "2a", 0, 0, 0], ["Cs", "4b", 0, 0.5, 0.2372], ["Zr", "2a", 0, 0, 0.4869], ["O", "2a", 0, 0, 0.2966], ["F", "2a", 0, 0, 0.7115], ["F", "8c", 0.2108, 0.2108, 0.5149]], "relaxed_in": "r²SCAN", "starting_structure": "a calculated one from the Alexandria database"}, "values": {"refractive_index_at_long_wavelengths": 1.54, "electronic_permittivity": 2.38, "refractive_index_at_589_nm": 1.56, "refractive_index_at_589_nm_by_polarisation": {"across c": 1.53, "along c": 1.6}, "birefringence_at_long_wavelengths": 0.066, "birefringence_at_589_nm": 0.071, "abbe_number": 62, "onset_of_direct_absorption_at_1_per_μm_eV": 6.67, "onset_above_band_gap_eV": 0.66, "onset_of_direct_absorption_at_10_per_μm_eV": 7.44, "direct_absorption_at_589_nm_per_μm": 0, "efficiency_of_an_ideal_solar_cell_0.5_μm_thick_by_direct_absorption_percent": 0.0}, "ground_state": {"method": "r²SCAN", "program": "dft", "energy_above_hull_meV_per_atom": 36, "magnetic_order": "none"}, "notes_on_the_results": {"notes": ["Every transition is moved up by 0.99 eV, which makes the least direct gap 6.02 eV, as in HSE06. That is also its band gap, to within 0.02 eV.", "The transition across r²SCAN's least direct gap, at Γ, is weak: its Kane energy 2|p|²/m is 0.13 eV, as a mean over polarisations (0.00 across c and 0.40 along c). The first transition at that point whose mean Kane energy is 1 eV or more lies 1.52 eV higher.", "Direct absorption that is under 1 per μm, but can still matter in a thick piece, begins at the least direct gap of 6.02 eV.", "Some polarisation reaches 1 per μm at 6.54 eV, and at 6.95 eV all of them do, a spread of 0.41 eV. By axis, it is first reached at 6.54 eV across c and 6.95 eV along c.", "Up to 13 eV, the mean ε₂, smoothed by 0.1 eV, has peaks of 2.2 at 7.7 eV, 2.0 at 9.7 eV, 2.1 at 10.4 eV and 2.4 at 11.0 eV."]}, "run_times": {"this_property": ["HSE06 single point with band energies (10 atoms, 3×3×3 k-mesh, bands at 4 k-points): 18 s on 16 vCPUs (Intel Xeon).", "r²SCAN single point with independent-particle optics (10 atoms, 75 k-points, 89 bands, k·p interpolation between the k-points): 48 s on 4 vCPUs (Intel Xeon).", "r²SCAN single point with independent-particle optics (10 atoms, 75 k-points, 1 k-point for the optics, 31 empty bands): 20 s on 4 vCPUs (Intel Xeon).", "Together these used 9.3 vCPU-minutes."]}}